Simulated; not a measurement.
{"formula": "La2Fe2Ge2N", "space_group": "C2/m", "property": "relaxed structure and formation energy", "method": {"name": "r²SCAN", "program": "dft", "known_error": "On magnetic metals in our tests, it missed measured formation enthalpies by 0.08 eV per atom and volumes by 2% on average. Its competing phases and elements may have used any of our builds. Put on one zero, their energies agreed within 0.13 meV per atom in nine of ten, but about one magnetic run in fifty ended in another state."}, "notes": ["A learned potential took the relaxation's first steps, and DFT finished it. No distortion of lower symmetry was looked for, except any that an order of spins or orbitals brings, so the crystal may be unstable against one.", "The hull is built from a list of measured and predicted phases of these elements, in the same method. Most of those were relaxed by a learned potential and then loosely by DFT, which in a few left the potential's cell as it was.", "In our tests the cohesive energies of 22 transition metals missed by 0.4 eV per atom on average, and a compound carries its elements' errors in proportion.", "The states at the Fermi level are averaged over about 0.1 eV.", "Our list of phases has no other structure of this formula, so none was compared.", "r²SCAN can give a metal moments that are too large, or that the real one lacks, and can choose the wrong order."], "caution": "Some of these results are doubtful; see the notes after them.", "values": {"formation_energy_eV_per_atom": -0.778, "energy_above_hull_meV_per_atom": 4, "cohesive_energy_eV_per_atom": 5.03, "band_gap_eV": 0.0, "states_at_fermi_level_per_eV_per_atom": 0.38, "unenhanced_sommerfeld_coefficient_mJ_per_K2_per_mol_of_atoms": 0.88, "density_g_per_cm3": 6.86, "volume_Å3_per_atom": 18.98, "magnetic_order": "antiferromagnetic", "kind_of_order_is_decided_in_this_method": true, "net_moment_μB_per_formula_unit": 0.0, "dimensions_of_bonding": 3, "is_polar": false, "nearest_neighbours_Å": {"Fe–N": 1.85, "Fe–Ge": 2.45, "La–N": 2.7}, "neighbours": {"La": "2 N at 2.70 Å (96° apart), 5 Ge (1 at 3.09 and 4 at 3.25 Å), 6 Fe at 3.15 to 3.73 Å and 2 La at 3.60 and 3.87 Å [1 more Ge at 3.81 Å]", "Fe": "1 N at 1.85 Å, 3 Ge (2 at 2.45 and 1 at 2.48 Å), 2 Fe at 2.99 Å and 5 La (2 at 3.15, 2 at 3.40 and 1 at 3.46 Å)", "Ge": "3 Fe (2 at 2.45 and 1 at 2.48 Å) and 5 La (1 at 3.09 and 4 at 3.25 Å) [1 more La at 3.81 Å]", "N": "2 Fe at 1.85 Å (180° apart) and 4 La at 2.70 Å [NFe₂La₄ octahedron, angles 84 to 96°]"}, "shortest_distances_of_other_pairs_Å": {"Ge–Ge": 3.32}, "lowest_mixture_of_other_formulas": [{"formula": "La3Ge5", "space_group": "Fdd2", "share_of_atoms": 0.381, "formation_energy_eV_per_atom": -0.855, "structure_is_from": "the Materials Project"}, {"formula": "Fe9Ge", "space_group": "C2/m", "share_of_atoms": 0.298, "formation_energy_eV_per_atom": -0.05, "structure_is_by_analogy": true}, {"formula": "LaN", "space_group": "I4mm", "share_of_atoms": 0.232, "formation_energy_eV_per_atom": -1.531, "structure_is_from": "our own calculations"}, {"formula": "La3Fe2Ge2N3", "space_group": "I4/mmm", "share_of_atoms": 0.089, "formation_energy_eV_per_atom": -0.968, "structure_is_by_analogy": true}], "energy_above_that_mixture_meV_per_atom": 4}, "structure": {"cell": {"a": 11.292, "b": 4.03, "c": 7.212, "beta": 125.92}, "sites": [["La", "4i", 0.4468, 0, 0.7105], ["Fe", "4i", 0.1871, 0, 0.0728], ["Ge", "4i", 0.1759, 0, 0.7189], ["N", "2a", 0, 0, 0]], "relaxed_in": "r²SCAN", "before_relaxation": {"source": "a calculated one, made by putting other elements into a structure from the Materials Project or the Crystallography Open Database and relaxing it with the learned potential PET-OMat", "space_group": "C2/m", "cell": {"a": 11.121, "b": 4.034, "c": 7.123, "beta": 127.37}, "sites": [["La", "4i", 0.4466, 0, 0.7095], ["Fe", "4i", 0.1837, 0, 0.073], ["Ge", "4i", 0.1787, 0, 0.7315], ["N", "2a", 0, 0, 0]]}}, "notes_on_the_results": {"notes": ["The formation energy is relative to double hcp La, ferromagnetic bcc Fe, diamond Ge and N₂ molecules.", "The LaN in the mixture lies 12 meV per atom below a measured form, which is in space group Fm-3m (COD 1537959).", "In its magnetic order, a distortion shifts atoms by up to 0.03 Å, which is averaged out in the structure that is given."]}, "run_times": {"relaxation_and_ground_state": ["r²SCAN single point, 22 runs: from 8 s (7 atoms, 72 k-points, spin-polarised) to 87 s (14 atoms, 180 k-points, spin-polarised, light settings) on 4 vCPUs, summing to 13 min.", "r²SCAN single point, 2 runs (14 atoms, spin-polarised): 15 s (180 k-points, light settings) and 49 s (432 k-points) on 16 vCPUs (AMD EPYC).", "r²SCAN single point, 2 runs (14 atoms, spin-polarised): 3 s (180 k-points, light settings) and 4 s (432 k-points) on one H100 GPU.", "r²SCAN relaxation, 3 runs (spin-polarised): from 21 s (14 atoms, 144 k-points, 7 steps) to 69 s (14 atoms, 180 k-points, 9 steps) on 16 vCPUs, summing to 2.1 min.", "r²SCAN relaxation (7 atoms, 300 k-points, spin-polarised, 4 steps): 23 s on 4 vCPUs (Intel Xeon 6975P-C).", "r²SCAN relaxation, 2 runs (14 atoms, spin-polarised): 5 s (150 k-points, 8 steps) and 7 s (168 k-points, 9 steps) on one H100 GPU.", "r²SCAN single point with band energies (14 atoms, 432 k-points, bands at 454 k-points, spin-polarised): 80 s on 16 vCPUs (AMD EPYC).", "Together these used 2.1 vCPU-hours and 20 s of an H100."]}}